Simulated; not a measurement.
{"formula": "HfSiO4", "space_group": "I4_1/amd", "property": "a dopant's or impurity's charge states, levels and formation energy", "of": {"defect": "Ge on Hf's site"}, "series": ["Guests on Hf's site in HfSiO4 (I4_1/amd)", "Ge on Hf's site in different crystals"], "results": {"r²SCAN": {"method": {"name": "r²SCAN supercell at one k-point, searched from several starting structures in PBEsol, corrected for its size, and set against HSE06's band edges, with the energies of the states that are stable or nearly so from a larger supercell of 252 atoms", "program": "VASP 6.6.1 for the supercells and the alignment of the band edges, and our DFT code for the host's permittivities, gap in HSE06 and competing phases, with our own scripts for the search, the relaxations and the size correction", "known_error": "As it's run here, against 16 measured levels of s and p elements on a site (12 in Si or Ge), this method was 0.09 eV off on average, or 7% of the gap (34% at worst), where guessing mid-gap is 31% off. That passed our mark. It gave no value for 2 more. The tests of the method as it's run here weren't blind: the calculation, and our rules for which values count, were refined after results on those cases had been seen, though nothing was fitted to them. Localised holes have come out as much as 0.8 eV too deep, which for Zn in Ga₂O₃ was 108% of the measured depth. Formation energies were checked only for 8 interstitial 3d metals in Si, and were 0.43 eV (16%) from measured ones on average, and mostly too low.", "formation_energies": "They are VASP's, all lowered by 0.26 eV, which is our DFT code's difference from it on single points at a charge of 0, each with its own elements. That is because VASP's PAW files here are lighter. At a charge of −2 the shifted energy still lies about 0.24 eV below our DFT code's."}, "values": {"host_band_gap_in_HSE06_eV": 7.25, "stable_charges": [1, 0, -2], "further_charges_may_be_stable": true, "transition_levels": [{"charges": "+1/0", "rests_on": "the carrier's orbital in the distorted cell without it, which avoids self-interaction", "above_valence_band_eV": 1.0, "below_conduction_band_eV": 6.24, "kind": "hole localised at the defect"}, {"charges": "0/-2", "above_valence_band_eV": 3.88, "below_conduction_band_eV": 3.36}], "formation_energy_with_fermi_level_at_valence_band_top_eV": {"+2": 1.92, "+1": 1.84, "0": 2.84, "-1": 6.77, "-2": 10.6}, "formation_energy_with_fermi_level_in_mid_gap_eV": 2.84, "growth_for_these_energies": {"favours_the_defect": "most", "chemical_potentials_from_elements_at_0_K_eV": {"Ge": -3.25, "Hf": -9.45}, "in_equilibrium_with": ["solid GeO₂ from the Materials Project", "solid SiO₂ from the Materials Project"]}, "unpaired_electrons": {"+1": 1, "0": 0, "-2": 0}, "capture_of_a_carrier": {"charge_before": -2, "captures": "hole", "zero_phonon_line_eV": 3.84, "relaxation_energy_eV": 1.07, "mean_phonon_energy_meV": 75, "huang_rhys_factor": 14.3, "classical_barrier_to_nonradiative_capture_eV": 1.79, "emission_peak_if_radiative_eV": 2.77, "emission_width_at_300_K_eV": 0.7}}, "bader_charges": {"method": "Bader's partition of r²SCAN's density in our DFT code, on VASP's structures and spins, in units of e. They are usually much smaller than formal charges.", "by_the_cell's_charge": {"0": {"guest": 2.53, "atom_that_it_replaces": 2.81, "nearest_neighbours": [{"element": "O", "count": 6, "mean_charge": -1.49, "in_the_perfect_crystal": -1.53}]}, "−2": {"guest": 1.48, "atom_that_it_replaces": 2.81, "nearest_neighbours": [{"element": "O", "count": 8, "mean_charge": -1.54, "in_the_perfect_crystal": -1.53}]}}}, "second_code": {"method": "Our DFT code repeated the stable states in r²SCAN as single points on VASP's structures and spins, with its own PAW files and its own energies of the elements. It then searched each for a lower electronic state, with the spin free and the atoms held. The structures, the band edges, any change in a larger supercell and any hydrogen-like estimate are taken from the first calculation, so those aren't checked. For a localised carrier only the closed shell at its structure was repeated, since its energy is taken from that.", "levels_above_valence_band": {"(+1/0)": {"VASP_eV": 1.0, "dft_eV": 1.01, "difference_as_percent_of_the_gap": 0.1}, "(0/−2)": {"VASP_eV": 3.88, "dft_eV": 4.0, "difference_as_percent_of_the_gap": 1.6}}, "formation_energy_from_the_elements_in_mid_gap": {"VASP_eV": 9.3, "dft_eV": 9.04, "difference_as_percent": -2.8}, "search_by_charge": {"0": "It found no state more than 0.05 eV lower.", "−2": "It found no state more than 0.05 eV lower."}}, "g0w0": {"method": "Our DFT code ran G₀W₀ from r²SCAN, without spin–orbit coupling, on the host's own cell, with a k-mesh of 3×3×3, and on the defect's closed shells, with the supercell's 96 sites and one k-point. A closed shell's quasiparticle gives the level with the atoms held, and our own code corrects that for the cell's size, taking its charge as a point. VASP's energy of the relaxation that follows is added where an electron leaves, and subtracted where one arrives. A level that takes several electrons at once is the mean of its steps. These levels weren't converged in the cell's size or checked against measurements, and a d or f level can depend strongly on the functional from which G₀W₀ starts.", "host's_gap_eV": 8.12, "levels": {"(0/−2)": {"r²SCAN's_level_as_percent_of_HSE06's_gap": 54, "G₀W₀'s_level_above_its_valence_band_eV": 4.22, "as_percent_of_its_gap": 52, "steps": [{"from_charge": 0, "to_charge": -1, "G₀W₀'s_level_with_the_atoms_held_eV": 5.67, "r²SCAN's_relaxation_energy_eV": 1.41, "change_in_a_larger_supercell_eV": 0.09}, {"from_charge": -2, "to_charge": -1, "G₀W₀'s_level_with_the_atoms_held_eV": 2.96, "r²SCAN's_relaxation_energy_eV": 1.07, "change_in_a_larger_supercell_eV": 0.05}]}}}}, "HSE06": {"method": {"name": "HSE06 supercell at one k-point, with the atoms relaxed from where r²SCAN left them after a search in PBEsol, and corrected for its size, with r²SCAN's changes of energy in a larger supercell of 252 atoms", "program": "Our DFT code, after the semilocal runs in VASP 6.6.1, with our own scripts for the search, the relaxations and the size correction", "known_error": "As it's run here, against 18 measured levels of s and p elements on a site (13 in Si or Ge), this method was 0.08 eV off on average, or 9% of the gap (36% at worst), and mostly too high, where guessing mid-gap is 32% off. That passed our mark. The tests of the method as it's run here weren't blind: the calculation, and our rules for which values count, were refined after results on those cases had been seen, though nothing was fitted to them. It usually binds a localised hole less deeply than the study in r²SCAN does."}, "values": {"host_band_gap_eV": 7.25, "stable_charges": [2, 0, -2], "further_charges_may_be_stable": true, "transition_levels": [{"charges": "+2/0", "above_valence_band_eV": 0.65, "below_conduction_band_eV": 6.6}, {"charges": "0/-2", "above_valence_band_eV": 3.95, "below_conduction_band_eV": 3.29}]}}, "DD-RSH-CAM": {"method": {"name": "DD-RSH-CAM supercell at one k-point, with the atoms relaxed from where r²SCAN left them after a search in PBEsol, and corrected for its size, with r²SCAN's changes of energy in a larger supercell of 252 atoms", "program": "Our DFT code, after the semilocal runs in VASP 6.6.1, with our own scripts for the search, the relaxations and the size correction", "known_error": "As it's run here, against 16 measured levels of s and p elements on a site (13 in Si or Ge), this method was 0.10 eV off on average, or 10% of the gap (42% at worst), and mostly too high, where guessing mid-gap is 31% off. That passed our mark. It gave no value for 2 more. The tests of the method as it's run here weren't blind: the calculation, and our rules for which values count, were refined after results on those cases had been seen, though nothing was fitted to them. Localised holes have come out over 1 eV too deep, which for Li in MgO is over 150% of the measured depth."}, "values": {"host_band_gap_eV": 8.89, "stable_charges": [2, 0, -2], "further_charges_may_be_stable": true, "transition_levels": [{"charges": "+2/0", "above_valence_band_eV": 1.79, "below_conduction_band_eV": 7.11}, {"charges": "0/-2", "above_valence_band_eV": 5.0, "below_conduction_band_eV": 3.89}]}}}, "agreement": "The functionals r²SCAN, HSE06 and DD-RSH-CAM agree that this defect can turn positive (a donor level) or negative (an acceptor level), but not on its charges: in r²SCAN it is stable at a charge of +1, 0 and −2; in HSE06 and DD-RSH-CAM at +2, 0 and −2. A level counts here however deep it is, and needn't dope the crystal. Further charges may be stable in each. Of the levels that can be compared, (+2/0) differs most: HSE06 and DD-RSH-CAM put it 9% and 20% of the way up their gaps, and differ by 11% of the gap. These results aren't independent: the hybrids start from r²SCAN's structures and spins, or from each other's, and try no other charge, and r²SCAN takes HSE06's band edges.", "formation_energy_from_the_elements_in_mid_gap": {"about": "The guest comes from its element at 0 K, and any atom that it replaces returns to its own, so no compound limits their chemical potentials. The Fermi level is in the middle of HSE06's gap, and each method has its own lowest charge there. The elements have r²SCAN's structures and magnetic orders in each method, but for weak moments and moves worth under 0.05 eV, and any change that r²SCAN found in a larger supercell is added in each. Unless it's noted otherwise, the r²SCAN and rev-vdW-DF2 values are VASP's, shifted by our DFT code's difference from it on single points in r²SCAN. The HSE06 value comes from the same code and supercells as its levels, with no dispersion forces. The rev-vdW-DF2 value comes from single points in VASP on r²SCAN's structures and spins, at each charge within 0.5 eV of the lowest in r²SCAN. HSE06's and rev-vdW-DF2's formation energies haven't been checked against measurements. HSE06's value rests on elemental Hf, and a hybrid is poorly suited to a metal with partly filled d bands. The shift of VASP's values is 0.26 eV downwards.", "r²SCAN": {"program": "VASP, shifted towards our DFT code", "charge": 0, "energy_eV": 9.04}, "HSE06": {"program": "our DFT code", "charge": 0, "energy_eV": 8.99, "by_charge_with_fermi_level_at_valence_band_top_eV": {"+2": 7.7, "0": 8.99, "−2": 16.89}}, "rev-vdW-DF2": {"program": "VASP, shifted towards our DFT code", "charge": 0, "energy_eV": 8.36}, "agreement": {"on_the_sign": "they agree", "spread_eV": 0.68, "spread_as_percent_of_the_mean_size": 8}}, "explaining_quantities": {"about": "These are for the first supercell, and the charges that came out stable, except those whose energy is only an estimate. Each functional relaxes from the last one's structure, and stops once it's predicted to gain under 8 meV more (16 in r²SCAN, after its first step), so distances may be a few hundredths of an Å off its own minimum, or still the last one's. One k-point can split bonds that should be equal, by as much as 6% for a soft centre in a narrow gap, and so a splitting of that size doesn't show a real distortion. A guest's move off its site may be false too. Orbitals are Kohn–Sham ones at the supercell's one k-point, which misses the band edges, and count from that functional's own valence-band top with no correction for the cell's charge, so they aren't transition levels. The nearest atoms needn't all be bonded.", "host_band_edges_on_r²SCAN's_structure_with_the_mean_potentials_aligned": {"r²SCAN": {"valence_band_top_eV": 0.0, "conduction_band_bottom_eV": 5.95}, "HSE06": {"valence_band_top_eV": -0.82, "conduction_band_bottom_eV": 6.43}}, "host_static_permittivity_in_r²SCAN_principal_values": [11.6, 11.6, 11.6], "r²SCAN": {"moments_and_shares": "within VASP's atomic spheres", "nearest_atoms_of_the_replaced_atom_Å": {"O": [2.11, 2.11, 2.11, 2.11, 2.26, 2.26, 2.26, 2.26]}, "by_charge": {"+1": {"nearest_atoms_Å": {"O": [1.91, 1.96, 1.97, 1.98, 2.03, 2.05, 2.57], "Si": [2.69]}, "guest_off_its_site_Å": 0.37, "largest_move_of_a_host_atom_Å": 0.35, "percent_of_the_trapped_carrier_on_the_guest": 0}, "0": {"nearest_atoms_Å": {"O": [1.95, 1.95, 2.02, 2.02, 2.06, 2.06, 2.56, 2.6]}, "guest_off_its_site_Å": 0.25, "largest_move_of_a_host_atom_Å": 0.15, "the_cell's_moment_μB": 0, "highest_filled_orbital": {"eV": 0.04, "percent_on_the_guest": 0}, "lowest_empty_orbital": {"eV": 3.53, "percent_on_the_guest": 46}}, "-2": {"nearest_atoms_Å": {"O": [2.21, 2.22, 2.23, 2.24, 2.45, 2.46, 2.46, 2.48]}, "guest_off_its_site_Å": 0.01, "largest_move_of_a_host_atom_Å": 0.21, "the_cell's_moment_μB": 0, "highest_filled_orbital": {"eV": 2.24, "percent_on_the_guest": 43}, "lowest_empty_orbital": {"eV": 5.93, "percent_on_the_guest": 0}}}}, "HSE06": {"moments_and_shares": "Hirshfeld's and Voronoi's, in our DFT code", "nearest_atoms_of_the_replaced_atom_Å": {"O": [2.12, 2.12, 2.12, 2.12, 2.26, 2.26, 2.26, 2.26]}, "by_charge": {"+2": {"nearest_atoms_Å": {"O": [1.85, 1.86, 1.89, 1.93, 1.97, 2.13, 2.7], "Si": [2.63]}, "guest_off_its_site_Å": 0.48, "largest_move_of_a_host_atom_Å": 1.02, "the_cell's_moment_μB": 0, "highest_filled_orbital": {"eV": 0.01, "percent_on_the_guest": 0}, "lowest_empty_orbital": {"eV": 5.3, "percent_on_the_guest": 25}}, "0": {"nearest_atoms_Å": {"O": [1.92, 1.93, 2.01, 2.01, 2.03, 2.03, 2.58, 2.63]}, "guest_off_its_site_Å": 0.27, "largest_move_of_a_host_atom_Å": 0.18, "the_cell's_moment_μB": 0, "highest_filled_orbital": {"eV": 0.1, "percent_on_the_guest": 0}, "lowest_empty_orbital": {"eV": 5.07, "percent_on_the_guest": 39}}, "-2": {"nearest_atoms_Å": {"O": [2.21, 2.22, 2.22, 2.23, 2.45, 2.45, 2.45, 2.46]}, "guest_off_its_site_Å": 0.01, "largest_move_of_a_host_atom_Å": 0.2, "the_cell's_moment_μB": 0, "highest_filled_orbital": {"eV": 2.67, "percent_on_the_guest": 39}, "lowest_empty_orbital": {"eV": 7.21, "percent_on_the_guest": 0}}}}, "DD-RSH-CAM": {"moments_and_shares": "Hirshfeld's and Voronoi's, in our DFT code", "nearest_atoms_of_the_replaced_atom_Å": {"O": [2.13, 2.13, 2.13, 2.13, 2.26, 2.26, 2.26, 2.26]}, "by_charge": {"+2": {"nearest_atoms_Å": {"O": [1.85, 1.86, 1.89, 1.92, 1.96, 2.13, 2.71], "Si": [2.62]}, "guest_off_its_site_Å": 0.5, "largest_move_of_a_host_atom_Å": 1.06, "the_cell's_moment_μB": 0, "highest_filled_orbital": {"eV": 0.01, "percent_on_the_guest": 0}, "lowest_empty_orbital": {"eV": 7.15, "percent_on_the_guest": 34}}, "0": {"nearest_atoms_Å": {"O": [1.91, 1.91, 1.98, 1.98, 2.03, 2.03, 2.72], "Si": [2.71]}, "guest_off_its_site_Å": 0.35, "largest_move_of_a_host_atom_Å": 0.2, "the_cell's_moment_μB": 0, "highest_filled_orbital": {"eV": 0.17, "percent_on_the_guest": 0}, "lowest_empty_orbital": {"eV": 6.86, "percent_on_the_guest": 41}}, "-2": {"nearest_atoms_Å": {"O": [2.23, 2.24, 2.24, 2.26, 2.45, 2.45, 2.45, 2.47]}, "guest_off_its_site_Å": 0.01, "largest_move_of_a_host_atom_Å": 0.2, "the_cell's_moment_μB": 0, "highest_filled_orbital": {"eV": 2.96, "percent_on_the_guest": 41}, "lowest_empty_orbital": {"eV": 8.84, "percent_on_the_guest": 0}}}}}, "structure": {"host": {"relaxed_in": "r²SCAN", "relaxed_by": "our DFT code", "origin_choice": 2, "cell": {"a": 6.581, "c": 5.971}, "sites": [["Hf", "4a", 0, 0.75, 0.125], ["Si", "4b", 0, 0.25, 0.375], ["O", "16h", 0, 0.0654, 0.1948]], "starting_structure": "a measured one from the Crystallography Open Database"}, "defect_in_r²SCAN": {"supercell_vectors_Å": [[6.581, -6.581, 5.971], [6.581, 6.581, 5.971], [-6.581, -6.581, 5.971]], "the_16_nearest_atoms_from_the_guest_by_charge_Å": {"+1": [["O", 0.01, 1.9, 0.06], ["O", 0.01, -1.96, -0.02], ["O", -1.18, -0.04, 1.58], ["O", 1.2, -0.04, 1.57], ["O", -1.89, -0.06, -0.74], ["O", 1.9, -0.08, -0.75], ["O", 0.02, 1.13, -2.31], ["Si", 0.01, -0.05, 2.69], ["O", -0.09, -1.41, -2.57], ["Si", 0.01, 3.17, 1.13], ["Si", 0.01, -3.22, 1.09], ["Si", 0.0, 0.01, -3.42], ["Hf", -3.29, -0.06, 1.14], ["Hf", 3.31, -0.06, 1.14], ["Si", -3.14, -0.05, -1.83], ["Si", 3.16, -0.05, -1.84]], "0": [["O", 0.0, -1.94, 0.16], ["O", 0.0, 1.94, 0.15], ["O", 1.93, 0.01, -0.62], ["O", -1.93, 0.01, -0.62], ["O", 1.2, 0.0, 1.67], ["O", -1.2, 0.01, 1.67], ["O", 0.0, -1.25, -2.23], ["O", 0.0, 1.29, -2.26], ["Si", 0.0, 0.01, 2.78], ["Si", 0.0, 0.01, -3.23], ["Si", 0.0, -3.2, 1.24], ["Si", 0.0, 3.21, 1.23], ["Hf", 3.29, 0.01, 1.25], ["Hf", -3.29, 0.01, 1.25], ["Si", 3.17, 0.01, -1.72], ["Si", -3.17, 0.01, -1.72]], "-2": [["O", 0.0, 2.18, 0.36], ["O", 2.19, 0.0, -0.37], ["O", -2.2, 0.0, -0.37], ["O", 0.0, -2.21, 0.36], ["O", 0.0, 1.29, -2.09], ["O", 1.3, -0.01, 2.08], ["O", -1.3, -0.01, 2.08], ["O", 0.0, -1.32, -2.1], ["Si", 0.0, -0.01, 3.01], ["Si", 0.0, -0.01, -3.02], ["Hf", 0.0, 3.24, -1.48], ["Hf", 3.25, -0.01, 1.47], ["Hf", -3.25, -0.01, 1.48], ["Hf", 0.0, -3.26, -1.48], ["Si", 0.0, 3.32, 1.49], ["Si", 3.33, -0.01, -1.5]]}}}, "notes": {"on all the methods": ["Charges from +2 to −2 were calculated, in a supercell of 96 atoms whose images lie 11.1 Å apart. There, at one mean-value k-point, away from Γ, VASP relaxed 50 defect structures with PBEsol, and then, with r²SCAN, the best at each charge that the defect held. A relaxation stops, often at its first step in the second functional, once it is predicted to gain under 4 meV more in the first or 8 meV in the second (16 after its first step), and that gain is counted. One that runs out of steps may have up to 50 meV left. The size correction (after Kumagai and Oba) uses a static permittivity of 11.6. Of the structures in PBEsol, 24 began from random distortions, at charges of +2, 0, −1 and −2, and eleven of these came to no usable end. Where PBEsol left other forms near the best there, the lowest few were relaxed in r²SCAN too. Last, one in PBEsol began from the best structure of a nearby charge. That stage, with its finds carried to nearby charges, lowered the first supercell's own state by 0.06 eV at 0.", "An electron that might trap itself beside it wasn't sought.", "Only the nearest neighbours are listed, so longer bonds may be left out.", "Every value leaves out spin–orbit coupling, which in r²SCAN hardly changes the host's gap.", "The host was relaxed with its symmetry kept. On a coarser k-mesh that both codes took, VASP's gap with the supercell's PAW files differs from our DFT code's in HSE06 by −0.108 eV (−1.5%), and in DD-RSH-CAM by −0.195 eV (−2.2%). The conduction-band bottom is set by our DFT code's gap, so depths below it from VASP's cells would change by as much against VASP's own.", "DD-RSH-CAM's share of exact exchange comes from the electronic permittivity in r²SCAN, and wasn't made self-consistent. Fitted to the screening in the random-phase approximation on r²SCAN's bands, its inverse range is 1.49 Å⁻¹.", "The search can still miss a lower structure. In 91 settled defects of a random sample, twelve further random starting structures at each charge that they held lowered the least energy at some Fermi level by over 0.1 eV in 11, in r²SCAN's first supercell. The median of those falls was 0.4 eV (17% of the gap), and the largest 1.9 eV. Counting unstable charges too, 27 of 424 states fell by over 0.1 eV. This record's values include no such further random structures.", "At a charge of 0, the stage with random starts replaced the search's earlier state, for a gain of under 0.5 eV. That earlier state didn't go on to any larger supercell or hybrid, where it could be the lower. ", "To scale any error here, 0.1 eV is 1.4% of this crystal's gap in HSE06. The tests and other runs of ours that the methods' notes cite mostly used earlier builds of the programs."], "on r²SCAN": ["Aligned by the mean electrostatic potential, HSE06's valence-band top lies 0.82 eV below r²SCAN's, and its conduction-band bottom 0.48 eV above r²SCAN's, whose gap is 5.95 eV with the supercell's settings. Unless it is said below, a deep level stays put while those edges move, so its depth changes by that edge's shift.", "With r²SCAN, VASP also relaxed the states that are stable or nearly so in a larger supercell, of 252 atoms whose images lie 14.5 Å apart, and corrected them likewise. That changed their energies by −0.03 eV at +2, −0.09 eV at +1 with the hole trapped, −0.08 eV at 0, +0.01 eV at −1 and +0.06 eV at −2. The results include those changes, while the structures and the relaxation that follows a capture are the first cell's. Any other charge takes the change of the nearest one that was repeated without a trapped carrier. Counting from the valence-band top, the first cell alone gave (+1/0) at 1.00 eV; (0/−2) at 3.81 eV.", "At the level (+1/0) the hole is localised on a single O (one with 1 Hf and 1 Si neighbours). Its energy is taken from the orbital that it empties, in the distorted cell with that orbital filled, since r²SCAN would spread it out, and moves with the valence-band top from r²SCAN to HSE06. The level (0/−2) takes more than one electron at once, but there the charge −1 lies 0.04 eV higher, so near that a negative U isn't shown.", "At a charge of 0, it has 6 O at 1.95 to 2.06 Å, where Hf had 8 O at 2.12 to 2.26 Å (of which 2 O are now 2.56 to 2.60 Å away). At a charge of −2, it has 8 O at 2.21 to 2.48 Å, where Hf had 8 O at 2.12 to 2.26 Å. At a charge of +1 the defect has the localised hole. 69% of its orbital is on one O, with 16% in all on two more O nearby. The first O's bond to Si, of 1.61 Å, lengthens by 0.05 Å, and its bond to Hf, of 2.05 Å, lengthens by 0.10 Å. The angle between those two bonds opens from 155° to 167°.", "At a charge of +2 it or the atoms near it can rearrange, but the best such structure that was found misses being stable by 0.08 eV where it comes nearest: it has 6 O at 1.87 to 2.12 Å, where Hf had 8 O at 2.12 to 2.26 Å (of which 2 O are now 2.70 to 2.87 Å away), and lies 0.5 Å off the site, and one O atom has moved 1.0 Å off its site, and two O have formed a bond of 1.50 Å.", "At a charge of −2 the defect can capture a hole from the valence-band top, which frees 3.84 eV. The atoms then move, by 1.7 amu^½ Å in mass-weighted distance, and give 1.07 eV to phonons, so the emission peaks at 2.77 eV. Of that relaxation, 0.31 eV is the correction for the cell's size, mostly for the ions' polarisation beyond it. The motion and its forces are only those within the cell. By the forces that set off that motion, the phonons' mean energy is 75 meV, and so the Huang–Rhys factor is 14. That makes the band 0.67 eV wide at half its height in the cold, and 0.70 eV at 300 K. The two states' parabolas cross 1.8 eV up, which is the classical barrier to capture without light. Any error in HSE06's gap passes into these energies. This capture is at the level (−1/−2), 3.84 eV above the valence-band top and 3.41 eV below the conduction-band bottom. That isn't among the levels above, since the state at a charge of −1 misses being stable by 0.04 eV where it comes nearest. In that state, with one unpaired electron and 44% of the atoms' spin on one Ge, it has 8 O at 2.11 to 2.38 Å, where Hf had 8 O at 2.12 to 2.26 Å. Stiff modes rule the phonons' mean energy, so the Huang–Rhys factor is a lower bound. The hole is taken from its band's edge, though by this method it first traps itself in this crystal, by 0.36 eV, which would lower the zero-phonon line by as much. In our tests of an earlier version of this method in GaN, emission peaks were 0.15 to 0.9 eV too low, or 4 to 26% of its gap.", "By this method a hole also traps itself in the perfect crystal, by 0.36 eV, so no more than the rest of its depth binds it to the defect.", "O₂ is taken as no richer than at 1000 K and 1 bar, and all else is at 0 K. With the Fermi level less than 1.94 eV below the conduction-band bottom its energy is below zero, so it would form until it had pushed the Fermi level back.", "HSE06 often makes so wide a gap too narrow, by a few tenths of an eV or, in the widest, by over 2 eV, so levels may lie further from one edge or both than is given, and one just inside the true gap may be missed. The edges' error also passes into the formation energies of charged states, and of those with a shallow or localised carrier.", "The chemical potentials rest on energies at 0 K in r²SCAN, by our DFT code, of the elements, the host and any competing phases, each relaxed within its symmetry and searched for lower magnetic states in small cells. Those phases were picked from lists of known and predicted crystals by earlier calculations and learned potentials' estimates, so one may have been missed. Unmeasured cells that seem to be only the host with a little of the guest weren't counted.", "The formation energy depends only on the difference between the two chemical potentials, and other pairs may give the same."], "on HSE06": ["Our DFT code then relaxed the perfect cell and five of the defect's structures in HSE06, on the same lattice. The perfect cell's atoms moved by up to 0.01 Å, which gained 0.07 eV, and the defect's structures were given the same moves beforehand. The valence-band top and the gap of 7.24 eV are HSE06's by our DFT code for the crystal's own cell, whose atoms were relaxed likewise, but on a k-mesh and with its symmetry kept. That hardly changed the gap.", "At each structure's end our DFT code searched for a lower electronic state, with the net spin free. The atoms were held in that search, so it can miss a state that is lower only once they have moved. For the states that count it found none more than 0.03 eV lower.", "With r²SCAN, VASP also relaxed the states that are stable or nearly so in a larger supercell, of 252 atoms whose images lie 14.5 Å apart, and corrected them likewise. That changed their energies by −0.03 eV at +2, −0.09 eV at +1, −0.08 eV at 0, +0.01 eV at −1 and +0.06 eV at −2. HSE06 wasn't run in that cell, and its energies at those charges are given the same changes. Any other charge takes the change of the nearest one that was repeated without a trapped carrier. Where its own hole is spread and not trapped, that state takes the change of the one without it.", "As the Fermi level rises through the gap, the defect's charge goes from +2 to 0, then −2. (+2/0) lies 0.65 eV above the valence-band top and 6.60 eV below the conduction-band bottom. It takes more than one electron at once (negative U), and there the charge +1 lies 0.11 eV higher. (0/−2) lies 3.95 eV above the valence-band top and 3.29 eV below the conduction-band bottom. It takes more than one electron at once, but there the charge −1 lies 0.09 eV higher, so near that a negative U isn't shown.", "Counting from the valence-band top, the study from r²SCAN's energies, in the same gap, has (+1/0) at 1.00 eV; (0/−2) at 3.88 eV. That study's energy at a charge of +1 isn't plain r²SCAN's, whose self-interaction tends to spread a carrier. The trapped hole's energy is taken from its orbital, as calculated in the same structure without that carrier.", "At a charge of 0, it has 6 O at 1.92 to 2.03 Å, where Hf had 8 O at 2.12 to 2.26 Å (of which 2 O are now 2.58 to 2.63 Å away), and lies 0.3 Å off the site. At a charge of +2, it has 6 O at 1.85 to 2.13 Å, where Hf had 8 O at 2.12 to 2.26 Å (of which 2 O are now 2.70 to 2.92 Å away), and lies 0.5 Å off the site, and one O atom has moved 1.0 Å off its site, and two O have formed a bond of 1.45 Å. At a charge of −2, it has 8 O at 2.21 to 2.46 Å, where Hf had 8 O at 2.12 to 2.26 Å.", "The defect's own relaxation in HSE06 gained 0.08 eV at +2, 0.03 eV at +1, 0.04 eV at 0, 0.02 eV at −1 and 0.02 eV at −2. With self-interaction taken out, the study in r²SCAN traps a hole 1.00 eV from the valence-band top, at a charge of +1. Methods can differ by half an eV or more on such a carrier, even on one structure.", "The following capture's numbers are only for information, and aren't settled, since one of its two states isn't counted as stable. At a charge of −2 the defect can capture a hole from the valence-band top, which frees 3.87 eV. The atoms then move, by 1.6 amu^½ Å in mass-weighted distance, and give 1.13 eV to phonons, so the emission peaks at 2.74 eV. Of that relaxation, 0.33 eV is the correction for the cell's size, mostly for the ions' polarisation beyond it. The motion and its forces are only those within the cell. By the forces that set off that motion, the phonons' mean energy is 76 meV, and so the Huang–Rhys factor is 15. That makes the band 0.69 eV wide at half its height in the cold, and 0.73 eV at 300 K. The two states' parabolas cross 1.7 eV up, which is the classical barrier to capture without light. Any error in HSE06's gap passes into these energies. This capture is at the level (−1/−2), 3.87 eV above the valence-band top and 3.38 eV below the conduction-band bottom. That isn't among the levels above, since the state at a charge of −1 misses being stable by 0.09 eV where it comes nearest. In that state, with one unpaired electron and 41% of the atoms' spin on one Ge, it has 8 O at 2.10 to 2.37 Å, where Hf had 8 O at 2.12 to 2.26 Å.", "In the study in r²SCAN, the last hole at a charge of +2 is bound hardly more deeply, if at all, than one that traps itself in the perfect crystal, which gains 0.36 eV with its self-interaction avoided. So it may belong or pass to the host, and that charge may not be stable. HSE06 often makes so wide a gap too narrow, by a few tenths of an eV or, in the widest, by over 2 eV, so levels may lie further from one edge or both than is given, and one just inside the true gap may be missed.", "At a charge of +2, some of the holes are in a bond between the host's own O atoms. In HSE06 the lowest such bond that we found in the perfect crystal, calculated likewise, has its own level (+2/0) 0.07 eV below the valence-band top. To move two of the defect's holes into one far away would cost 1.44 eV at +2.", "This Ge has no valence electron left to give once the defect's charge is 0, so at +2 the further holes are on the host's atoms."], "on DD-RSH-CAM": ["Our DFT code then relaxed the perfect cell and five of the defect's structures in DD-RSH-CAM, on the same lattice. The perfect cell's atoms moved by up to 0.01 Å, which gained 0.30 eV, and the defect's structures were given the same moves beforehand. The valence-band top and the gap of 8.89 eV are DD-RSH-CAM's by our DFT code for the crystal's own cell, whose atoms were relaxed likewise, but on a k-mesh and with its symmetry kept. That narrowed the gap by 0.03 eV. DD-RSH-CAM's share of exact exchange falls from 100% at short range to 27% at long range, which is the inverse of the crystal's electronic permittivity, and is half way between at 0.3 Å. Where a band edge is made of d levels whose shell isn't full, DD-RSH-CAM's gap can be far too wide: by 1 to 3 eV in the monoxides from MnO to NiO (Liu et al., 2020, J. Phys.: Condens. Matter 32, 015502). In our tests it is 0.7 eV too wide in TiO₂, whose shell is empty, and in LiCoO₂, whose cobalt has no moment, it is 6.5 eV where HSE06 gives 4.2.", "At each structure's end our DFT code searched for a lower electronic state, with the net spin free. The atoms were held in that search, so it can miss a state that is lower only once they have moved. For the states that count it found none more than 0.03 eV lower.", "With r²SCAN, VASP also relaxed the states that are stable or nearly so in a larger supercell, of 252 atoms whose images lie 14.5 Å apart, and corrected them likewise. That changed their energies by −0.03 eV at +2, −0.09 eV at +1, −0.08 eV at 0, +0.01 eV at −1 and +0.06 eV at −2. DD-RSH-CAM wasn't run in that cell, and its energies at those charges are given the same changes. Any other charge takes the change of the nearest one that was repeated without a trapped carrier. Where its own hole is spread and not trapped, that state takes the change of the one without it.", "As the Fermi level rises through the gap, the defect's charge goes from +2 to 0, then −2. (+2/0) lies 1.79 eV above the valence-band top and 7.11 eV below the conduction-band bottom. It takes more than one electron at once, but there the charge +1 lies 0.01 eV higher, so near that a negative U isn't shown. (0/−2) lies 5.00 eV above the valence-band top and 3.89 eV below the conduction-band bottom. It takes more than one electron at once (negative U), and there the charge −1 lies 0.21 eV higher.", "Counting from the valence-band top, the study from r²SCAN's energies, in HSE06's gap of 7.2 eV, has (+1/0) at 1.00 eV; (0/−2) at 3.88 eV. That puts (+1/0) 6.24 eV and (0/−2) 3.36 eV below HSE06's conduction-band bottom. That study's energy at a charge of +1 isn't plain r²SCAN's, whose self-interaction tends to spread a carrier. The trapped hole's energy is taken from its orbital, as calculated in the same structure without that carrier.", "At a charge of 0, it has 6 O at 1.91 to 2.03 Å, where Hf had 8 O at 2.13 to 2.26 Å (of which 2 O are now 2.73 Å away), and lies 0.3 Å off the site. At a charge of +2, it has 6 O at 1.85 to 2.13 Å, where Hf had 8 O at 2.13 to 2.26 Å (of which 2 O are now 2.71 to 2.98 Å away), and lies 0.5 Å off the site, and one O atom has moved 1.1 Å off its site, and two O have formed a bond of 1.42 Å. At a charge of −2, it has 8 O at 2.23 to 2.47 Å, where Hf had 8 O at 2.13 to 2.26 Å.", "The defect's own relaxation in DD-RSH-CAM gained 0.19 eV at +2, 0.10 eV at +1, 0.10 eV at 0, 0.01 eV at −1 and 0.01 eV at −2. With self-interaction taken out, the study in r²SCAN traps a hole 1.00 eV from the valence-band top, at a charge of +1. Methods can differ by half an eV or more on such a carrier, even on one structure.", "The following capture's numbers are only for information, and aren't settled, since one of its two states isn't counted as stable. At a charge of −2 the defect can capture a hole from the valence-band top, which frees 4.80 eV. The atoms then move, by 1.8 amu^½ Å in mass-weighted distance, and give 1.24 eV to phonons, so the emission peaks at 3.55 eV. Of that relaxation, 0.32 eV is the correction for the cell's size, mostly for the ions' polarisation beyond it. The motion and its forces are only those within the cell. By the forces that set off that motion, the phonons' mean energy is 76 meV, and so the Huang–Rhys factor is 16. That makes the band 0.72 eV wide at half its height in the cold, and 0.76 eV at 300 K. The two states' parabolas cross 2.5 eV up, which is the classical barrier to capture without light. Any error in DD-RSH-CAM's gap passes into these energies. This capture is at the level (−1/−2), 4.80 eV above the valence-band top and 4.10 eV below the conduction-band bottom. That isn't among the levels above, since the state at a charge of −1 misses being stable by 0.21 eV where it comes nearest. In that state, with one unpaired electron and 42% of the atoms' spin on one Ge, it has 8 O at 2.11 to 2.37 Å, where Hf had 8 O at 2.13 to 2.26 Å.", "In the study in r²SCAN, the last hole at a charge of +2 is bound hardly more deeply, if at all, than one that traps itself in the perfect crystal, which gains 0.36 eV with its self-interaction avoided. So it may belong or pass to the host, and that charge may not be stable.", "At a charge of +2, some of the holes are in a bond between the host's own O atoms. In DD-RSH-CAM the lowest such bond that we found in the perfect crystal, calculated likewise, has its own level (+2/0) 0.98 eV above the valence-band top. To move two of the defect's holes into one far away would cost 1.61 eV at +2.", "This Ge has no valence electron left to give once the defect's charge is 0, so at +2 the further holes are on the host's atoms."]}, "run_times": ["HSE06 single point, with a search for lower states, in our DFT code, 2 runs (96 atoms): 658 to 883 s each on 8 vCPUs (AMD EPYC, Intel Xeon).", "HSE06 relaxation, with a search for lower states, in our DFT code, 6 runs (96 atoms): 410 to 2,185 s each on 8 vCPUs (AMD EPYC, Intel Xeon).", "HSE06 band edges of the host in our DFT code (12 atoms): 18 s on 16 vCPUs (AMD EPYC).", "HSE06 relaxation of the host's own cell in our DFT code (12 atoms): 39 s on 8 vCPUs (AMD EPYC).", "HSE06 band edges of the host in our DFT code (12 atoms): 88 s on 8 vCPUs (Intel Xeon).", "DD-RSH-CAM single point, with a search for lower states, in our DFT code, 2 runs (96 atoms): 839 to 2,607 s each on 8 vCPUs (AMD EPYC, Intel Xeon).", "DD-RSH-CAM relaxation, with a search for lower states, in our DFT code, 6 runs (96 atoms): 620 to 9,112 s each on 8 vCPUs (AMD EPYC, Intel Xeon).", "DD-RSH-CAM band edges of the host in our DFT code (12 atoms): 33 s on 16 vCPUs (AMD EPYC).", "DD-RSH-CAM relaxation of the host's own cell in our DFT code (12 atoms): 637 s on 8 vCPUs (Intel Xeon).", "DD-RSH-CAM band edges of the host in our DFT code (12 atoms): 148 s on 8 vCPUs (Intel Xeon).", "HSE06 single point of a reference in our DFT code, 2 runs (2 atoms): 20 to 61 s each on 8 vCPUs (AMD EPYC).", "r²SCAN single point, with a search for lower states, in our DFT code, 4 runs (96 atoms): 58 to 183 s each on 8 vCPUs (AMD EPYC, Intel Xeon).", "r²SCAN single point of a reference in our DFT code, 2 runs (2 atoms): 4 to 7 s each on 8 vCPUs (AMD EPYC).", "G₀W₀ of the host in our DFT code (12 atoms): 10 s on 16 vCPUs (AMD EPYC).", "G₀W₀ of a doped supercell in our DFT code, 2 runs (96 atoms): 121 to 125 s each on 16 vCPUs (Intel Xeon)."]}